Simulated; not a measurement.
{"property": "core-level binding energies and their shifts (XPS)", "surface": "bare TiN(100)", "species": "BuNH2 (butylamine), adsorbed whole. Its N is bonded to 1 Ti of the surface.", "structure_from": "r²SCAN+rVV10 in our DFT code relaxed it, after a search with a learned potential. It's the lowest structure found in which the adsorbate stays whole, and its reactions, which may lead lower, weren't searched for. In that functional it lies at -1.34 eV from the clean slab and the free adsorbate.", "series": ["Core levels after adsorption of ammonia and the primary amines, RNH2, on bare TiN(100), changing the group R", "Core levels after adsorption of butyl compounds, BuX, on bare TiN(100), changing the head group X", "Core levels after adsorption of BuNH2 on the metals, nitrides and oxides that meet in selective deposition, changing the surface"], "slab": "The slab was cut from the bulk crystal, with 4 atomic layers. The lowest 2 are held at the bulk's places. Here its cell has 52 Ti, 53 N, 4 C and 11 H in all, on 1.16 nm², which makes 0.86 of the added species per nm².", "definition": "A binding energy is the energy that takes one electron out of that atom's core shell, with the other electrons relaxed and the nuclei held, as in the main line of an X-ray photoelectron spectrum (XPS). It counts from the Fermi level. For a shift from a gas, the clean face's work function is added. A shift is this line less the other, so that a positive one is a higher binding energy. Its initial-state part is the change in the depth of the shell's Kohn–Sham level without a hole, and its final-state part is the rest, which is negative where the hole is better screened. Satellites, multiplets and vibrations are left out.", "method": "Plane-wave PAW DFT in VASP 6.6.1, in r²SCAN, RPBE and PBEsol, all on that one structure, with a cutoff of 450 eV, real-space projectors, Gaussian smearing of 0.15 eV, a Γ-centred 3×3 mesh, and the Coulomb kernel cut off across the vacuum. The PAW files are Ti_sv, N_GW, C and H. Each energy is the difference of two self-consistent total energies, with and without the hole (ΔSCF). The hole is spherical and has no spin, and the rest of the core is frozen. The runs have no spin. The electron goes to the Fermi level. Our own classical correction, for a charge and its mirror image with the calculated dipole, takes out the repulsion of the hole's periodic images. Charges are Bader's, from critic2, and count the hole's own. They're only a rough guide to a shift, since a hole makes its atom's basin swell, and the border between two atoms of one element moves easily. So a species' gain of Bader electrons overstates what the hole draws from the slab, most of all where its atom is bonded to the surface. A bond here is a distance within about 0.4 Å of the sum of two covalent radii.", "scale": "The calculation gives only differences, so each functional is made to match one measured line of each element, which no shift depends on: N 1s at 405.52 eV in NH3 gas (as given by Jana and Herbert, 2023); C 1s at 290.84 eV in CH4 gas (as given by Wang and Chong, 2025); Ti 2p3/2 at 453.8 eV from the Fermi level in titanium (as given by the X-Ray Data Booklet).", "known_errors": "Our lab check was on faces of metals, clean and with atoms or small molecules. r²SCAN missed 19 measured shifts of the substrate's own top atoms by 0.07 eV on average, or 20% of their mean size (RPBE by 0.06 eV and PBEsol by 0.06 eV), and by 0.1 at most, and had the right sign in 15 of the 15 of 0.2 eV or more. It missed 34 binding energies by 0.20 eV on average, or 0.05% (RPBE by 0.26 eV and PBEsol by 0.27 eV), and by 0.7 at most. In a change of those from one species or surface to another it missed by 0.29 eV, or 23% of the changes' mean size. That met our own marks. It had no case like this one, with such a species on this sort of substrate, so these values' errors may be larger. The scale of Ti is set in a metallic crystal, and carries over to other materials less well. On such scales r²SCAN's binding energies of gases were off from measurements by -0.1 to +0.1 eV for Sn, -1.2 to -0.3 eV for Ti, -1.1 to -0.3 eV for Cr, +0.3 to +0.4 eV for Fe and +0.2 to +0.9 eV for Co (at most 0.3%), and no other element was tested. A distance between such a line and another element's has that error too, and shifts between like compounds should be surer. On the molecules by which we chose the PAW files, r²SCAN's shifts differed on average from those of all-electron PySCF, whose whole core relaxes, by 0.04 eV for N (1%; 8 molecules; 0.02 eV in the final-state part alone), 0.05 eV for C (1%; 10 molecules; 0.03 eV in the final-state part alone) and 0.09 eV for Ti (3%; 3 molecules; 0.10 eV in the final-state part alone). In tests on Al, Cu or Ru, a line moved by 0.02 eV on average and 0.07 at most with the holes twice as far apart, at the same coverage (6 holes, in PBEsol); by 0.01 eV on average and 0.02 at most with a finer k-mesh (6 holes, in PBEsol); by 0.04 eV on average and 0.14 at most with a cutoff of 600 eV and exact projectors (6 holes, in r²SCAN). At the top of a tall species the holes' distance moved one by 0.11 eV. No thicker slab of a metal was tested. No shift of a surface species from a free molecule was checked against measurements, and such a one also has the error of the face's vacuum level. The lines are for this coverage, and include the field of the species in the other cells. In three PBEsol tests outside metals, a quarter of the coverage moved a line by 0.14 to 0.37 eV, or 14 to 27% of the species' change to the vacuum level. A line also depends on its structure: bonds 0.02 Å shorter moved one molecule's Hf 4f by 0.22 eV.", "substrate": {"about": "Its own lines are of a hole in a supercell of 128 atoms of the bulk crystal, at the slab's calculated lattice. The scales' crystals have lattices of their own, so even a pure metal's line can differ a little from the one that sets its scale.", "binding_energy_eV": {"Ti 2p3/2": {"r²SCAN": 454.73, "RPBE": 454.75, "PBEsol": 454.76}, "N 1s": {"r²SCAN": 397.22, "RPBE": 397.22, "PBEsol": 397.43}}, "clean_face's_work_function_eV": {"r²SCAN": 2.71, "RPBE": 2.63, "PBEsol": 2.91}, "work_function_with_the_species_in_r²SCAN_eV": 2.07}, "lines": [{"line": "N 1s", "atom": "N1", "which_is": "N in BuNH2, bonded to 2 H and C, and to Ti of the surface", "atoms_like_it_with_itself": 1, "bond_lengths_ang": {"H": [1.02, 1.02], "C": [1.48], "surface Ti": [2.31]}, "height_over_the_clean_face's_outermost_heavy_atom_ang": 2.2, "doubt": "With a hole in every cell the work function is under 2 eV, so the species probably draws too many electrons. In one such test, putting the holes twice as far apart cut those by 30%, and the line by 0.11 eV.", "binding_energy_eV": {"r²SCAN": 400.81, "RPBE": 400.72, "PBEsol": 400.7}, "shifts": [{"from": "the substrate's own line", "eV": {"r²SCAN": 3.6, "RPBE": 3.5, "PBEsol": 3.26}, "initial-state_part_in_r²SCAN_eV": 1.76, "final-state_part_in_r²SCAN_eV": 1.84}, {"from": "free BuNH2's N bonded to 2 H and C", "eV": {"r²SCAN": -1.23, "RPBE": -1.37, "PBEsol": -1.2}, "initial-state_part_in_r²SCAN_eV": 1.51, "final-state_part_in_r²SCAN_eV": -2.74}], "in_r²SCAN": {"bader_charge_without_and_with_the_hole_e": [-1.26, -1.39], "species'_gain_of_bader_electrons_with_the_hole": 0.67, "correction_for_the_hole's_images_already_included_eV": 0.0}}, {"line": "C 1s", "atom": "C2", "which_is": "C in BuNH2, bonded to 2 H, N and C", "atoms_like_it_with_itself": 1, "bond_lengths_ang": {"H": [1.09, 1.1], "N": [1.48], "C": [1.52]}, "height_over_the_clean_face's_outermost_heavy_atom_ang": 3.2, "doubt": "With a hole in every cell the work function is under 2 eV, so the species probably draws too many electrons. In one such test, putting the holes twice as far apart cut those by 30%, and the line by 0.11 eV.", "binding_energy_eV": {"r²SCAN": 287.46, "RPBE": 287.29, "PBEsol": 287.29}, "shifts": [{"from": "free BuNH2's C bonded to 2 H, N and C", "eV": {"r²SCAN": -1.1, "RPBE": -1.28, "PBEsol": -1.11}, "initial-state_part_in_r²SCAN_eV": 0.99, "final-state_part_in_r²SCAN_eV": -2.09}], "in_r²SCAN": {"bader_charge_without_and_with_the_hole_e": [0.36, -0.8], "species'_gain_of_bader_electrons_with_the_hole": 0.65, "correction_for_the_hole's_images_already_included_eV": 0.0}}, {"line": "C 1s", "atom": "C3", "which_is": "C in BuNH2, bonded to 2 H and 2 C", "atoms_like_it_with_itself": 2, "bond_lengths_ang": {"H": [1.1, 1.1], "C": [1.52, 1.52]}, "height_over_the_clean_face's_outermost_heavy_atom_ang": 3.4, "doubt": "With a hole in every cell the work function is under 2 eV, so the species probably draws too many electrons. In one such test, putting the holes twice as far apart cut those by 30%, and the line by 0.11 eV.", "binding_energy_eV": {"r²SCAN": 286.55, "RPBE": 286.42, "PBEsol": 286.39}, "shifts": [{"from": "free BuNH2's C bonded to 2 H and 2 C (the one at 290.58 eV in r²SCAN, 1.52 and 1.52 Å from its heavy neighbours)", "eV": {"r²SCAN": -1.32, "RPBE": -1.48, "PBEsol": -1.35}, "initial-state_part_in_r²SCAN_eV": 0.66, "final-state_part_in_r²SCAN_eV": -1.98}], "in_r²SCAN": {"bader_charge_without_and_with_the_hole_e": [0.1, -1.1], "species'_gain_of_bader_electrons_with_the_hole": 0.61, "range_of_the_like_atoms'_initial-state_shifts_from_this_one_eV": [0.0, 0.1], "correction_for_the_hole's_images_already_included_eV": -0.01}}, {"line": "C 1s", "atom": "C4", "which_is": "C in BuNH2, bonded to 3 H and C", "atoms_like_it_with_itself": 1, "bond_lengths_ang": {"H": [1.09, 1.09, 1.1], "C": [1.52]}, "height_over_the_clean_face's_outermost_heavy_atom_ang": 3.3, "doubt": "With a hole in every cell the work function is under 2 eV, so the species probably draws too many electrons. In one such test, putting the holes twice as far apart cut those by 30%, and the line by 0.11 eV.", "binding_energy_eV": {"r²SCAN": 286.33, "RPBE": 286.19, "PBEsol": 286.13}, "shifts": [{"from": "free BuNH2's C bonded to 3 H and C", "eV": {"r²SCAN": -1.51, "RPBE": -1.7, "PBEsol": -1.54}, "initial-state_part_in_r²SCAN_eV": 0.6, "final-state_part_in_r²SCAN_eV": -2.11}], "in_r²SCAN": {"bader_charge_without_and_with_the_hole_e": [0.04, -1.17], "species'_gain_of_bader_electrons_with_the_hole": 0.6, "correction_for_the_hole's_images_already_included_eV": -0.01}}, {"line": "Ti 2p3/2", "atom": "Ti5", "which_is": "surface Ti bonded to 5 N, and to N of the species", "atoms_like_it_with_itself": 1, "bond_lengths_ang": {"N": [2.08, 2.11, 2.11, 2.14, 2.14], "species N": [2.31]}, "height_over_the_clean_face's_outermost_heavy_atom_ang": -0.1, "binding_energy_eV": {"r²SCAN": 454.88, "RPBE": 454.87, "PBEsol": 454.87}, "shifts": [{"from": "the substrate's own line", "eV": {"r²SCAN": 0.16, "RPBE": 0.12, "PBEsol": 0.12}, "initial-state_part_in_r²SCAN_eV": 0.24, "final-state_part_in_r²SCAN_eV": -0.08}], "in_r²SCAN": {"bader_charge_without_and_with_the_hole_e": [1.87, 1.49], "correction_for_the_hole's_images_already_included_eV": 0.0}}], "agreement_of_the_functionals": {"shifts_whose_sign_they_agree_on": 6, "shifts_whose_sign_they_disagree_on": 0, "their_mean_span": "0.18 eV, or 12% of the shifts' mean size"}, "clean_face's_top_atoms'_binding_energies_in_r²SCAN_eV": ["N bonded to 5 Ti, 0.0 Å deep: 396.83", "Ti bonded to 5 N, 0.2 Å deep: 454.80", "N bonded to 6 Ti, 2.2 Å deep: 397.44", "Ti bonded to 6 N, 2.2 Å deep: 454.55"], "structure": {"about": "In Å, with z along the outward normal. The atoms with lines are numbered, and the rest of the species and the slab's nearest atoms follow.", "cell_ang": [[10.77, 0.0, 0.0], [0.0, 10.77, 0.0], [0.0, 0.0, 21.0]], "atoms": ["N1 0.00 0.00 0.00", "C2 -0.64 0.92 0.96", "C3 -2.71 -0.58 1.14", "C4 -4.23 -0.61 1.10", "Ti5 -0.19 0.05 -2.30", "C -2.15 0.82 0.94", "H -4.66 -0.05 1.93", "H -4.60 -0.14 0.18", "H -4.61 -1.63 1.13", "H -2.34 -1.00 2.09", "H -2.32 -1.23 0.34", "H -2.55 1.49 1.72", "H -2.54 1.22 -0.01", "H -0.34 1.93 0.68", "H -0.27 0.73 1.98", "H 1.01 0.12 0.04", "H -0.18 -0.97 0.26", "N -0.17 0.05 -4.38", "N -2.25 -0.37 -2.25", "N -0.59 2.13 -2.24", "N 0.24 -2.04 -2.23", "N 1.91 0.46 -2.24", "Ti -2.66 1.71 -2.40", "Ti -4.32 -0.79 -2.40", "N 6.04 1.29 -2.24", "Ti -2.23 -0.37 -4.39", "Ti -0.58 2.10 -4.39", "Ti 0.24 -2.01 -4.39", "Ti 1.88 0.46 -4.39", "Ti -1.83 -2.45 -2.40", "Ti 1.49 2.54 -2.40", "Ti 2.32 -1.62 -2.40", "N 4.38 -1.20 -2.24", "N -3.90 -2.86 -2.24", "N -3.07 3.78 -2.24", "Ti 3.98 0.87 -2.40"]}, "run_times": ["the ground state of a slab in VASP, in PBEsol and then RPBE and then r²SCAN (120 atoms): 2,159 s on 16 vCPUs (Intel Xeon).", "a core hole of a slab in VASP, in PBEsol and then RPBE and then r²SCAN, 5 runs (120 atoms): 2,307 to 4,063 s each on 16 vCPUs (AMD EPYC, Intel Xeon)."]}